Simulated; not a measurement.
{"formula": "C4H12Cu3Mo2N2O10", "space_group": "P-1", "property": "band gap and magnetic moments under pressure", "method": {"name": "r²SCAN+U+rVV10 (U = 2.7 eV on Mo), from cells of slightly less and more volume with the shape and atoms relaxed, at 0 K", "program": "dft", "known_error": "In our tests of r²SCAN on nine mostly stiff crystals without moments, the gap's dE/d ln V was on average 1.0 eV from the measured one and its dE/dP 7 meV per GPa, though a soft crystal's error per GPa can be many times that, and those tests say nothing of a magnet's slopes."}, "notes": ["The remaining notes are on the crystal's structure and ground state.", "r²SCAN binds monovalent Cu in oxides too weakly against divalent Cu and the metal, by about 0.1 eV for each Cu atom in our test against measurement. So it makes Cu₂O unstable against CuO and Cu, though the real one is stable.", "r²SCAN+U+rVV10 can choose the wrong magnetic order, or give one to a crystal that really has none."], "caution": "The crystal's structure or ground state is in some doubt; see the notes after the results.", "structure": {"cell": {"a": 5.643, "b": 5.658, "c": 9.355, "alpha": 95.13, "beta": 91.89, "gamma": 100.23}, "sites": [["N", "2i", 0.0943, 0.518, 0.6492], ["H", "2i", 0.0776, 0.824, 0.4379], ["H", "2i", 0.0923, 0.1934, 0.3231], ["H", "2i", 0.242, 0.2138, 0.5759], ["H", "2i", 0.2521, 0.637, 0.6386], ["H", "2i", 0.2904, 0.4033, 0.0953], ["H", "2i", 0.275, 0.4777, 0.3771], ["Cu", "1a", 0, 0, 0], ["Cu", "2i", 0.1253, 0.4631, 0.8569], ["Mo", "2i", 0.4692, 0.9451, 0.1843], ["C", "2i", 0.0906, 0.3002, 0.549], ["C", "2i", 0.1036, 0.3598, 0.3932], ["O", "2i", 0.1256, 0.3546, 0.0545], ["O", "2i", 0.141, 0.904, 0.168], ["O", "2i", 0.361, 0.8348, 0.9158], ["O", "2i", 0.427, 0.337, 0.8253], ["O", "2i", 0.4656, 0.929, 0.6412]], "relaxed_in": "r²SCAN+U+rVV10 (U = 2.7 eV on Mo)", "starting_structure": "a measured one from the Crystallography Open Database"}, "values": {"gap_slope_with_pressure_meV_per_GPa": -42.1, "gap_slope_with_log_volume_eV": 2.17, "least_direct_gap_slope_with_log_volume_eV": 2.26, "log_moment_slope_with_log_volume": 0.05, "hydrostatic_bulk_modulus_GPa": 51.4}, "ground_state": {"method": "r²SCAN+U+rVV10", "program": "dft", "energy_above_hull_meV_per_atom": 199, "band_gap_eV": 1.1, "magnetic_order": "antiferromagnetic"}, "notes_on_the_results": {"notes": ["With 2% less and more volume (steps of 0.02 in ln V), and the shape and atoms relaxed, in the same magnetic order, the pressure changes by +1.10 and −0.95 GPa, which is a bulk modulus of 51.4 GPa. Each 1% of volume changes a by 0.40%, b by 0.31% and c by 0.27%, and the angles too.", "The r²SCAN+U+rVV10 gap changes by −44 meV when squeezed and by +43 meV when stretched, so dE/d ln V is 2.17 eV and dE/dP is −42.1 meV per GPa.", "The least direct gap changes by −45 meV when squeezed and by +45 meV when stretched, so its dE/d ln V is 2.26 eV and its dE/dP is −44.0 meV per GPa.", "The integral of the spin density's size, which is 0.09 μB per atom, changes by −0.09% when squeezed and by +0.11% when stretched, so d ln m/d ln V is 0.05.", "The remaining notes are on the crystal's structure and ground state.", "The crystal has moments on Cu, which has no U, and in our tests on such compounds the gap in r²SCAN+U+rVV10 was typically a third of HSE06's."]}, "run_times": {"this_property": ["r²SCAN+U+rVV10 relaxation in a fixed cell, 9 runs (66 atoms, 72 k-points, spin-polarised): from 79 s (2 steps) to 2.8 min (7 steps) on 16 vCPUs (AMD EPYC), summing to 21 min.", "r²SCAN+U+rVV10 single point with band energies, 3 runs (66 atoms, 72 k-points, spin-polarised): from 76 s to 78 s (both of those: bands at 50 k-points) on 16 vCPUs (AMD EPYC), summing to 3.9 min.", "Together these used 6.6 vCPU-hours."]}}